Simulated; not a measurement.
{"material": "amorphous Al₄₆La₃₈Hf₁₆ oxide", "nominal_atomic_percent": {"Al": 17.83, "Hf": 6.2, "La": 14.73, "O": 61.24}, "how_its_cells_were_made": "The learned potential PET-MAD-S 1.6 cooled 6 melts of about 98 atoms (starting temperature 3500 to 4300 K) at 78 to 95 K/ps, with its pressure corrected to DFT's, to 45% of their starting temperature, and then to 300 K in a few ps. VASP, in r²SCAN+rVV10 without spin, then relaxed each glass's atoms and volume at 0 K. Springs kept the hot anions from pairing. So fast a quench leaves more disorder than a real glass has, and the composition may really crystallise or unmix.", "cell": "Number 5 of 6. One cell's values scatter about the glass's.", "atoms_in_the_cell": {"Al": 18, "Hf": 6, "La": 14, "O": 60}, "structure": {"method": "A learned potential's quench, last relaxed in r²SCAN+rVV10 by our DFT code.", "cubic_cell_side_angstrom": 10.912, "positions_angstrom": {"Al": [[10.75, 8.9, 3.21], [1.25, 0.68, 2.84], [4.96, 10.27, 7.13], [5.03, 6.85, 6.31], [2.22, 0.79, 8.26], [1.5, 5.37, 10.83], [4.31, 4.25, 1.06], [9.88, 6.65, 4.51], [5.89, 4.77, 10.1], [4.43, 7.15, 0.41], [7.67, 10.57, 9.22], [9.32, 0.54, 4.3], [7.84, 0.88, 6.74], [2.27, 2.2, 0.3], [5.01, 2.0, 6.0], [7.6, 5.05, 7.47], [6.16, 2.29, 8.41], [5.1, 7.79, 3.39]], "Hf": [[3.7, 2.8, 3.46], [9.76, 6.51, 0.83], [1.49, 2.27, 5.56], [7.22, 7.6, 9.15], [6.28, 0.29, 3.79], [9.25, 3.59, 5.44]], "La": [[2.17, 5.95, 3.38], [4.6, 10.73, 10.65], [3.26, 4.12, 8.08], [10.55, 3.49, 2.18], [2.79, 7.95, 8.42], [7.59, 8.33, 5.6], [10.32, 2.53, 8.96], [0.07, 10.05, 10.86], [10.6, 9.76, 7.2], [7.56, 9.12, 1.48], [10.63, 6.22, 8.02], [7.57, 1.99, 1.02], [7.08, 5.06, 3.28], [2.69, 9.65, 4.99]], "O": [[3.27, 5.8, 0.83], [10.61, 5.58, 10.24], [5.82, 0.25, 1.78], [1.82, 3.55, 3.66], [0.42, 7.44, 3.93], [6.17, 4.23, 0.87], [6.74, 2.26, 6.66], [8.77, 0.77, 8.25], [6.54, 1.37, 9.87], [7.62, 10.76, 5.31], [4.78, 8.6, 6.6], [3.61, 6.06, 6.83], [8.18, 7.42, 0.0], [9.53, 2.52, 0.21], [8.18, 0.39, 2.9], [6.48, 10.81, 7.74], [9.32, 1.53, 5.82], [8.42, 7.23, 3.66], [3.61, 2.6, 1.4], [5.7, 6.74, 4.68], [8.45, 3.07, 3.53], [9.96, 9.79, 4.52], [8.44, 6.1, 8.68], [1.11, 1.26, 1.23], [5.56, 7.41, 1.75], [4.31, 4.0, 10.15], [10.01, 8.49, 1.64], [3.51, 10.38, 8.14], [6.44, 9.37, 10.06], [6.52, 4.07, 8.62], [0.58, 0.3, 8.9], [1.19, 9.87, 2.74], [4.55, 2.07, 7.76], [1.53, 8.49, 6.59], [5.53, 6.51, 10.01], [5.54, 2.19, 4.16], [10.14, 4.98, 4.19], [1.53, 0.38, 6.35], [9.08, 3.95, 7.54], [2.0, 5.87, 9.18], [0.36, 8.41, 9.16], [6.48, 6.65, 7.32], [2.69, 0.99, 3.78], [0.29, 3.69, 6.11], [9.62, 7.26, 6.15], [3.4, 7.9, 3.62], [0.74, 5.78, 1.55], [1.41, 3.61, 10.76], [2.84, 1.17, 9.96], [8.3, 9.0, 8.17], [8.69, 10.56, 10.78], [4.41, 4.6, 2.89], [1.73, 2.44, 7.74], [6.05, 9.22, 3.72], [8.82, 5.07, 1.64], [7.66, 4.88, 5.66], [4.8, 0.23, 5.59], [3.49, 2.93, 5.59], [10.9, 1.44, 3.82], [3.61, 8.56, 10.69]]}}, "density": {"method": "The volume that VASP's r²SCAN+rVV10 gave after the learned potential's quench.", "known_error": "It was 4% from the measured density (root mean square) in 45 oxide glasses and dense films.", "g_per_cm3": 5.7}, "thermal_conductivity": {"method": "Calculated by the harmonic theory of Allen and Feldman, in r²SCAN+rVV10 without spin, by our plane-wave PAW DFT code. That relaxed the cell's atoms again at its volume, to 0.003 eV/Å, and found its force constants by perturbation theory, at 500 eV and Γ. They were interpolated to 4×4×4 wavevectors, with the long-ranged forces of the Born charges. A mode's diffusivity sums its couplings to the others by the heat flux, and we gave that sum's delta function a Gaussian's standard deviation of 1.2 meV, which is four spacings of the lower half of the modes. The modes have Bose–Einstein statistics, and the structure is frozen at every temperature. Anharmonicity, the long free paths of sound waves, any electrons' heat and a film's interfaces are left out.", "known_error": "It usually reads low, and it failed its check on films. For about 55 bulk oxide glasses at room temperature, it gave a median 0.8 of the measured value, and 0.65 to 1.1 for eight in ten. About a quarter of those were measured as diffusivities, which we multiplied by our own heat capacities. For 19 oxide and nitride films the median was 0.8 too, but that range was 0.5 to 1.6, and it predicted the changes between one laboratory's films no better than assuming none. In–Zn and In–Ga–Zn oxides read 0.45 to 0.75, and no oxide of Hf or Zr could be checked. Other temperatures are nearly unchecked, and the cold values can be much lower still, as Si₃N₄'s was at 100 K.", "cautions": ["Some of these results are doubtful; see the notes after them."], "at_300_k_w_per_m_k": 0.799, "along_x_y_and_z_at_300_k_w_per_m_k": [0.731, 0.831, 0.835], "by_temperature_w_per_m_k": {"100 K": 0.384, "150 K": 0.54, "200 K": 0.656, "250 K": 0.739, "300 K": 0.799, "400 K": 0.874, "500 K": 0.916, "600 K": 0.941}, "notes_on_the_results": {"cautions": ["In this cell, some interpolated modes away from Γ are imaginary, and are left out."]}}, "dielectric_response": {"method": "Perturbation theory in r²SCAN+rVV10 by our DFT code, on a shifted 2×2×2 mesh, with the ions' part from the harmonic modes at Γ. One soft mode can dominate that part in a cell.", "known_error": "These weren't themselves checked against measurements. In 356 oxide cells both constants were a median 2% above those of a method in VASP, whose static constant erred by about 25% against measured oxides. That one was 1.6 to 1.8 times too high for five of nine films with much La or Zr, and only 0.4 to 0.6 of the four highest measured constants, those of Nb₂O₅, SrTa₂O₆, LaLuO₃ and a bismuth borate.", "electronic_dielectric_constant": 3.67, "static_dielectric_constant": 19.5, "mean_born_charges_e": {"Al": 2.76, "Hf": 4.59, "La": 4.05, "O": -2.23}}, "run_times": ["r²SCAN+rVV10 relaxation, perturbation theory with a field and Allen–Feldman sums in our DFT code (98 atoms): 519 s on 16 vCPUs (AMD EPYC)."]}